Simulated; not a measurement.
{"formula": "HoN", "space_group": "Fm-3m", "property": "relaxed structure and ground state", "method": {"name": "vdW-DF3-opt2", "program": "VASP 6.6.1", "in_general": "The crystal is relaxed with density functional theory in VASP, a plane-wave PAW code, using vdW-DF3-opt2, a nonlocal van der Waals functional, with spin. DFT starts from a learned potential's guess (PET-MAD or PET-OMat) where that lies near the starting structure, and from the starting structure too where the guess goes far. A few collinear magnetic orders are tried wherever a moment survives, and the relaxation keeps the starting symmetry unless such an order lowers it. All this is at 0 K, for perfectly ordered crystals, without zero-point energy, spin–orbit coupling or a Hubbard U. VASP gives the energies, forces and stresses, and our own optimiser moves the atoms and the cell, with the stress corrected for the finite cutoff.", "caveats": ["Holding 4f in the core can leave false steps in formation energy against La and Lu, which keep it in the valence. We haven't measured them in vdW-DF3-opt2. A frozen 4f shell overstates the lanthanides' contraction. In our r²SCAN tests against measured cells, insulators' volumes were typically 2% too large with Pr or Nd and 1 to 2% too small with Dy to Tm, against 0.5% too large with Y, La or Lu.", "Our PAW files hold the 4f electrons of Ho in the core, as those of a trivalent ion, so its 4f moments and levels are left out unless a method treats that shell by name."]}, "notes": ["Ho is calculated as trivalent, with its 4f electrons held in the core, so their moment and levels are left out.", "Holding 4f in the core can leave false steps in formation energy against La and Lu, which keep it in the valence. We haven't measured them in vdW-DF3-opt2. A frozen 4f shell overstates the lanthanides' contraction. In our r²SCAN tests against measured cells, insulators' volumes were typically 2% too large with Pr or Nd and 1 to 2% too small with Dy to Tm, against 0.5% too large with Y, La or Lu."], "structure": {"cell": {"a": 4.842}, "sites": [["Ho", "4a", 0, 0, 0], ["N", "4b", 0.5, 0.5, 0.5]], "relaxed_in": "vdW-DF3-opt2", "starting_structure": "a measured one from the Crystallography Open Database", "before_relaxation": {"space_group": "Fm-3m", "cell": {"a": 4.87}, "sites": [["Ho", "4a", 0, 0, 0], ["N", "4b", 0.5, 0.5, 0.5]]}}, "values": {"volume_Å3_per_atom": 14.19, "density_g_per_cm3": 10.47, "formation_energy_eV_per_atom": -1.973, "band_gap_eV": 0.0, "magnetic_order_without_4f_moments": "none"}, "measured": ["Measured at an unlisted temperature: a = 4.870 Å (Child et al., Physical Review 131, 922, 1963; COD 1537714). The relaxed volume is 1.7% smaller."], "notes_on_the_results": {"notes": ["Relaxed HoN: space group Fm-3m, 2 atoms in the primitive cell, 14.19 Å³ per atom, 10.47 g/cm³", "Neighbours: Ho has 6 N at 2.42 Å and 12 Ho at 3.42 Å [HoN₆ octahedron]. N has 6 Ho at 2.42 Å.", "Formation energy: −1.973 eV per atom, from hcp Ho (space group P6_3/mmc) and N₂ molecules.", "Magnetism: no moments. No lower state came from starting with parallel spins. Ho's 4f moment is left out, since its 4f electrons are held in the core.", "Band gap (vdW-DF3-opt2): none, or under 0.05 eV, as the valence and conduction bands touch or nearly do. They are at most 0.02 eV apart, and the search goes no further. The density of states at the Fermi level, averaged over about 0.1 eV, is under 0.02 per eV per atom."]}, "run_times": {"this_calculation": ["VASP, vdW-DF3-opt2 single point, 3 runs (2 atoms, light settings): from 9 s (6×6×6 k-mesh, spin-polarised) to 17 s (11×11×11 k-mesh, spin-polarised) on 16 vCPUs, summing to 36 s.", "The learned potential PET-OMat, finite-difference Hessian to precondition DFT's relaxation, 2 runs (2 atoms): 7 to 9 s each on 4 vCPUs (AMD EPYC).", "VASP, vdW-DF3-opt2 relaxation, 2 runs (2 atoms, 3 steps): 30 s (12×12×12 k-mesh) and 36 s (16×16×16 k-mesh) on 16 vCPUs (Intel Xeon).", "VASP, vdW-DF3-opt2 single point with band energies (2 atoms, 12×12×12 k-mesh, bands at 543 k-points): 25 s on 16 vCPUs (AMD EPYC).", "Together these used 35 vCPU-minutes."]}}